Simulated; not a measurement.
{"formula": "Ca5Mn8O13", "space_group": "R3m", "property": "band gap", "method": {"name": "HSE06, without phonons or spin–orbit coupling", "program": "dft", "known_error": "In our tests on eight chalcogenides of divalent manganese, HSE06 missed the measured gap by 0.3 eV on average, and was about 1 eV too narrow in the one oxide."}, "notes": ["Excitations within a partly filled d shell can absorb light far below this gap.", "The remaining notes are on the crystal's structure and ground state.", "r²SCAN+U can choose the wrong magnetic order, or give one to a crystal that really has none."], "caution": "The crystal's structure or ground state is in some doubt; see the notes after the results.", "structure": {"cell": {"a": 3.256, "c": 101.618}, "sites": [["Ca", "3a", 0, 0, 0], ["Ca", "3a", 0, 0, 0.0764], ["Ca", "3a", 0, 0, 0.1564], ["Ca", "3a", 0, 0, 0.4618], ["Ca", "3a", 0, 0, 0.8509], ["Mn", "3a", 0, 0, 0.2345], ["Mn", "3a", 0, 0, 0.3073], ["Mn", "3a", 0, 0, 0.3836], ["Mn", "3a", 0, 0, 0.5436], ["Mn", "3a", 0, 0, 0.6164], ["Mn", "3a", 0, 0, 0.6927], ["Mn", "3a", 0, 0, 0.7691], ["Mn", "3a", 0, 0, 0.9254], ["O", "3a", 0, 0, 0.0382], ["O", "3a", 0, 0, 0.1148], ["O", "3a", 0, 0, 0.1979], ["O", "3a", 0, 0, 0.2709], ["O", "3a", 0, 0, 0.347], ["O", "3a", 0, 0, 0.4234], ["O", "3a", 0, 0, 0.5036], ["O", "3a", 0, 0, 0.58], ["O", "3a", 0, 0, 0.653], ["O", "3a", 0, 0, 0.7293], ["O", "3a", 0, 0, 0.8091], ["O", "3a", 0, 0, 0.8891], ["O", "3a", 0, 0, 0.9618]], "relaxed_in": "r²SCAN+U (U = 1.7 eV on Mn)", "starting_structure": "a calculated one from the Materials Project"}, "values": {"band_gap_eV": 3.12, "gap_type": "direct", "valence_top_at": "Γ", "conduction_bottom_at": "Γ", "least_direct_gap_eV": 3.12, "sizes_of_the_largest_moments_within_atomic_spheres_μB": {"Mn": 4.32, "O": 0.11}}, "ground_state": {"method": "r²SCAN+U", "program": "dft", "energy_above_hull_meV_per_atom": 24, "band_gap_eV": 2.3, "magnetic_order": "ferrimagnetic", "kind_of_order_is_decided_in_this_method": false}, "notes_on_the_results": {"notes": ["Both edges belong to the spin of the negative moments.", "The remaining notes are on the crystal's structure and ground state.", "The magnetic order is undecided, since the lowest states are too close to rank with confidence. Its opposed Mn moments are equal, as in an antiferromagnet, and it counts as ferrimagnetic only because no symmetry relates their sites."]}, "run_times": {"this_property": ["HSE06 single point with band energies (26 atoms, 49 k-points, bands at 5 k-points, spin-polarised): 2.9 min on 16 vCPUs (AMD EPYC)."]}}